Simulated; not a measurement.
{"what": "Modifying a surface, as before an etch: O replaced by 2 Br, on bare rutile SnO₂(110)", "coverage": "4 exchanges in the cell, which is 3.1 per nm², or 2/3 for each (1×1) cell of the unreconstructed face", "series": "The coverage changes, through 1, 2, 3, 4, 6 and 9 in the cell.", "method": "Plane-wave PAW DFT in our DFT code, with a smooth cutoff centred on 570 eV, a Γ-centred 2×2 mesh, a dipole correction, and Gaussian smearing of 0.02 eV, extrapolated to zero. Slabs and gases were relaxed in r²SCAN+rVV10. RPBE, rev-vdW-DF2 and HSE06 are single points on the r²SCAN+rVV10 structures and lattice, and of those only rev-vdW-DF2 has dispersion. The cell keeps the untreated lattice, so a modified layer can be strained. Energies have no zero-point, thermal or spin–orbit terms, and none is a barrier. Each slab's energy had a search for lower electronic states, spin-polarised ones included (a lighter one in HSE06). Each gas is the lowest of a few shapes, in each functional's own lowest spin, which needn't be the measured ground state.", "starting_surface": "Sn₄₈O₉₆, over 128.8 Å². The slab was cut from the bulk crystal, with 4 trilayers, of which the lowest 2 are held. Its back is bare and relaxed. Binding on this face changes with the number of layers. On the bare slab, split water is bound about 0.1 eV (6%) more weakly than with five or six.", "search": "Basin hopping with short anneals, on the learned potentials PET-MAD-XS and PET-MAD-S (1.6), which have no spin, tried 10,814 structures, with the added atoms on the surface, in its bonds and beneath it. The lowest structures at a lower coverage (repeated at other sites) and with other added elements were also tried here, first on a learned potential. The surface's own atoms could move, but none was added or lost beyond the exchange, which fixes only the net composition. A structure didn't count if a molecule had come off, if two like added atoms had bonded, if one lay among the held atoms, or if it stood over 6 Å above the starting top. DFT calculated 16 of them and relaxed 10, with PET-MAD-S choosing the optimiser's steps. The lowest in this cell needn't be the real surface's form, nor one that it can reach.", "known_errors": "This surface's values haven't been checked against measurements. On elemental metals, r²SCAN+rVV10 overbound 14 measured adatoms by a mean 12% of their bonds (0.41 eV), and RPBE erred by 5%. Against nine measured enthalpies of reactions among main-group gases, the bare electronic energies were off by a mean 2% (0.16 eV) in r²SCAN+rVV10, 8% in RPBE, 5% in rev-vdW-DF2 and 2% in HSE06. Against four of tungsten's fluorides, which also lack spin–orbit coupling, r²SCAN+rVV10 overbound by a mean 7% (0.9 eV). Removal energies haven't been checked against measurements, and aren't etch rates. They can jump by several eV between coverages, with how well the hole heals. Of about 1,600 whose remaining atoms another calculation also reached, a fifth were over 10% lower with the rest in its lowest known form. RPBE's removal energies can be far below the others'. In one test each on Si, TiN and HfO₂, relaxing the slabs in RPBE at its own volume raised them by 1, 5 and 19% (up to 0.65 eV), which closed under a fifth of that difference. A second search, twice as hard and from another seed, ended over 0.05 eV a cell above or below the first in 3 of 78 plain overlayers, and in 33 of 76 rebuilt layers. Those 33 differed by a median 3% of the mean reaction energy (0.04 eV), and four by over 10%. On the same structures and one k-point, VASP differed from our DFT code by a mean 0.7% in both 173 reaction energies (0.01 eV) and 100 removal energies (0.03 eV).", "lowest_structure_in_r²SCAN+rVV10": "The added atoms lie on the surface, and break none of its back bonds.", "reaction_energies_eV (negative is downhill)": [{"reaction": "O(surface) + 2 HBr(g) → 2 Br(surface) + H₂O(g)", "mean_from_the_starting_surface": {"r²SCAN+rVV10": -2.22, "RPBE": -1.12, "rev-vdW-DF2": -1.92, "HSE06": -1.82}, "methods_on_its_sign": "they agree", "mean_from_3_to_4_in_the_cell": {"r²SCAN+rVV10": -1.42, "RPBE": -0.26, "rev-vdW-DF2": -1.2, "HSE06": -0.96}}, {"reaction": "O(surface) + Br₂(g) → 2 Br(surface) + 1/2 O₂(g)", "mean_from_the_starting_surface": {"r²SCAN+rVV10": -0.78, "RPBE": 0.29, "rev-vdW-DF2": -0.38, "HSE06": -0.29}, "methods_on_its_sign": "they disagree, though the two with dispersion agree"}], "taking_off_an_atom": {"about": "The energy to take one atom of the surface into the gas, alone or with ligands from within 5 Å. PET-MAD-S ranked up to 12 unlike atoms that have enough within that reach, mostly with only their own and the nearest others, and DFT relaxed what the easiest of those left behind. That had no further search, so each value is an upper bound on its reaction's energy in this cell. A lone atom was taken from a modified site. Bonds and moves are net changes, since a like atom can drop into the hole. Only these products were tried.", "from_this_surface": [{"leaves_as": "SnBr₄(g)", "its_unpaired_electrons_in_r²SCAN+rVV10": 0, "energy_eV": {"r²SCAN+rVV10": 4.49, "RPBE": 0.24, "rev-vdW-DF2": 3.32, "HSE06": 2.55}, "methods_on_the_sign": "they agree", "bonds_cut": {"Sn–O": 4, "Sn–Br": 4}, "its_ligands": "It had 2 of its 4 ligands, and took 2 from other atoms.", "atoms_tried": 4, "largest_move_of_the_rest_Å": 0.41}]}, "the_modified_layer": {"about": "All in r²SCAN+rVV10, as means over each group. For the surface's own atoms, two numbers are the values before and after the modification. Bonds are judged by distance. A back bond joins two of the starting surface's atoms, other than H and terminal groups, and counts as broken once it's 25% longer or another atom has gone into it. ICOHP (more negative for a stronger covalent bond, and not a bond energy) and the bond order ICOBI come from our DFT code's own, still provisional projection, and compare only between bonds of the same elements. Bader's charges are left out where their basins are in doubt. Löwdin's depend on the projection, and show only trends.", "added_atoms": [{"atoms": "4 Br, bonded to 1 Sn", "height_over_those_Å": 2.5, "Bader_charge_e": -0.51, "Löwdin_charge_e": -0.29, "Br–Sn": {"length_Å": 2.518, "ICOHP_eV": -5.01, "ICOBI": 0.76}}, {"atoms": "4 Br, bonded to 2 Sn", "height_over_those_Å": 2.05, "Bader_charge_e": -0.46, "Löwdin_charge_e": -0.09, "Br–Sn": {"length_Å": 2.623, "range_Å": [2.59, 2.64], "ICOHP_eV": -3.59, "ICOBI": 0.51}}], "lowest_and_highest_added_atom_over_the_starting_top_Å": [0.69, 1.15], "mean_distance_to_the_nearest_like_added_atom_Å": {"Br": 3.59}, "the_surface's_atoms": [{"atoms": "8 Sn, bonded to 1 Br of the added atoms", "rise_Å": 0.02, "Bader_charge_e": [2.55, 2.47], "change_of_Löwdin_charge_e": -0.16, "back_bonds_an_atom": {"before": 5.5, "kept": 5.0, "lost_in_the_exchange": 0.5}, "kept_back_bonds": {"to": "O", "length_Å": [2.07, 2.071], "ICOHP_eV": [-4.66, -4.52], "ICOBI": [0.516, 0.482]}}, {"atoms": "2 Sn, bonded to 2 Br of the added atoms", "rise_Å": -0.17, "Bader_charge_e": [2.57, 2.4], "change_of_Löwdin_charge_e": -0.22, "back_bonds_an_atom": {"before": 6.0, "kept": 4.0, "lost_in_the_exchange": 2.0}, "kept_back_bonds": {"to": "O", "length_Å": [2.136, 2.037], "ICOHP_eV": [-3.87, -4.86], "ICOBI": [0.403, 0.521]}}], "broken_back_bonds_in_the_cell": 0}, "levels_eV": {"about": "The edges are the highest filled and lowest empty levels on the mesh, from the vacuum over the top face. The whole slab's are often states of its untreated back, so the upper half's take only levels with a third or more of their weight above about the starting slab's middle, and can jump by 1 eV or more as a level crosses that share. They are a thin slab's, which may be surface states, and aren't the bulk's ionisation energy or electron affinity.", "edges": {"r²SCAN+rVV10": {"before": {"whole_slab": [-7.85, -6.41], "upper_half": [-7.85, -6.41]}, "after": {"whole_slab": [-7.01, -6.34], "upper_half": [-7.01, -5.65]}}, "HSE06": {"before": {"whole_slab": [-8.66, -6.23], "upper_half": [-8.66, -6.23]}, "after": {"whole_slab": [-7.54, -6.12], "upper_half": [-7.54, -5.4]}}}, "rise_of_the_vacuum_level_over_the_held_atoms'_potential": {"r²SCAN+rVV10": 0.04, "RPBE": 0.09, "rev-vdW-DF2": -0.03, "HSE06": 0.0}}, "other_structures": {"others_that_r²SCAN+rVV10_relaxed_to_within_0.01_to_0.2_eV_a_cell": 2}, "structure": {"about": "Relaxed in r²SCAN+rVV10, in Cartesian Å, and without its 102 deepest atoms.", "cell": [[11.709, 0.0, 0.0], [4.018, 10.997, 0.0], [0.0, 0.0, 32.0]], "added": ["Br 12.07 4.58 16.03", "Br 7.28 1.23 16.03", "Br 8.44 9.77 16.03", "Br 3.65 6.42 16.03", "Br 7.86 5.50 15.62", "Br 15.72 11.00 15.62", "Br 13.00 9.09 15.57", "Br 2.73 1.91 15.57"], "others": ["O 5.28 3.69 14.78", "O 10.45 7.31 14.77", "Sn 6.53 4.57 13.56", "Sn 9.20 6.43 13.56", "Sn 1.34 0.94 13.55", "Sn 14.38 10.06 13.55", "Sn 12.38 4.61 13.54", "Sn 8.58 10.05 13.54", "Sn 7.14 0.95 13.54", "Sn 3.34 6.38 13.54", "Sn 4.03 2.82 13.53", "Sn 11.69 8.18 13.53", "O 11.81 2.56 13.49", "O 9.27 0.78 13.49", "O 3.91 8.44 13.49", "O 6.45 10.22 13.49", "O 10.64 9.95 13.41", "O 12.99 6.58 13.41", "O 5.08 1.05 13.41", "O 2.73 4.42 13.41", "O 10.29 4.67 13.39", "O 7.80 2.93 13.39", "O 7.92 8.07 13.39", "O 5.43 6.33 13.39", "Sn 9.79 2.73 13.24", "Sn 5.93 8.26 13.24", "O 15.72 11.00 12.31", "O 2.64 1.85 12.31", "O 13.08 9.15 12.31", "O 7.86 5.50 12.31", "O 5.28 3.69 12.16", "O 10.44 7.30 12.16", "O 12.38 4.56 11.42", "O 3.35 6.43 11.42", "O 8.53 10.06 11.42", "O 7.19 0.94 11.42", "O 9.81 2.71 11.27", "O 5.91 8.29 11.27"]}, "run_times": ["r²SCAN+rVV10 relaxation of the starting surface in our DFT code, with other functionals' single points (144 atoms): 1,096 s on 16 vCPUs (AMD EPYC).", "r²SCAN+rVV10 relaxations of a gas in our DFT code, with other functionals' single points, 5 runs (2 to 5 atoms): 137 to 800 s each on 8 vCPUs (AMD EPYC).", "relaxations with the treatment undone, on the learned potential PET-MAD-S (1.6): 201 s on 16 vCPUs (AMD EPYC).", "HSE06 single points in our DFT code, from r²SCAN+rVV10's states (144 atoms): 2,772 s on 32 vCPUs (AMD EPYC 9755).", "basin hopping on the learned potentials PET-MAD-XS and PET-MAD-S (1.6), 2 runs (148 atoms): 4,216 to 6,760 s each on 16 vCPUs (AMD EPYC).", "r²SCAN+rVV10 relaxations of a coverage's candidates in our DFT code, with other functionals' single points (148 atoms): 7,385 s on 16 vCPUs (AMD EPYC).", "relaxations with a learned potential, and not DFT, 3 runs (148 atoms): 1 to 2 s each on one shared H100.", "r²SCAN+rVV10 relaxations of the surfaces that products leave behind, in our DFT code, with other functionals' single points (143 atoms): 1,403 s on 16 vCPUs (Intel Xeon).", "HSE06 single points in our DFT code, from r²SCAN+rVV10's states (148 atoms): 88 s on one H100."]}